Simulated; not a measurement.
{"formula": "BaPdIn2Sn", "space_group": "I4mm", "property": "surface energy and work function", "of": {"face": "(1 0 1)", "terminations": ["half a plane of Ba, with In at 1.14 Å beneath it as cut", "half a plane of Ba, with In at 1.07 Å beneath it as cut"]}, "method": {"name": "r²SCAN on a slab", "program": "dft", "known_error": "In our r²SCAN tests, work functions were 0.2 eV too low on average and up to 0.7 (37 faces of 16 crystals), and five elements' mean surface energies within 21% of measurement; compounds' are untested."}, "notes": ["The surface stress is rough: in our test on one face of a metal, it went from 0.8 to 1.9 N/m with the mesh and the thickness.", "The cut leaves half of one plane on each side, and a face that ends in a whole plane can have very different values.", "The cut breaks 13.1 Ba–In (3.74 to 3.89 Å), 6.5 Ba–Pd (3.72 Å), 6.5 Ba–Sn (3.56 Å), 6.5 In–In (3.38 Å), 3.3 In–Sn (3.08 Å) and 3.3 Pd–In (2.72 Å) bonds per nm², for the two new faces together.", "The slab's two sides differ, so its energy and stress are their means, and any pair of numbers is in the order of the terminations.", "The slab is bare and stoichiometric. A learned potential (PET-OMat) chose its cut and starting positions, from which r²SCAN relaxed it, with its middle held. A reconstruction may have been missed, and no other thickness was tried.", "The values leave out spin–orbit coupling."], "structure": {"cell": {"a": 4.775, "c": 11.898}, "sites": [["Ba", "2a", 0, 0, 0], ["Pd", "2a", 0, 0, 0.368], ["In", "4b", 0, 0.5, 0.2578], ["Sn", "2a", 0, 0, 0.594]], "relaxed_in": "r²SCAN", "starting_structure": "a calculated one from the Open Quantum Materials Database", "slab": {"atoms": 40, "thickness_A": 17.7, "surface_cell": {"a": 6.84, "b": 9.61, "gamma": 111.4}}}, "values": {"mean_surface_energy_J_per_m2": 0.76, "work_function_eV": [2.51, 2.71], "mean_tensile_surface_stress_averaged_over_directions_N_per_m": 1.0, "outer_atoms_move_out_from_slab_middle_A": [{"Ba": -0.2}, {"Ba": -0.26}]}, "ground_state": {"method": "r²SCAN", "program": "dft", "energy_above_hull_meV_per_atom": 0, "magnetic_order": "none"}, "notes_on_the_results": {"notes": ["Another cut of this face gives 0.74 J/m², as the mean of its two sides."]}, "run_times": {"this_property": ["The learned potential PET-OMat, first guess at the structure, which DFT may not use (5 atoms): 12 s on 4 vCPUs (AMD EPYC).", "The learned potential PET-OMat, screening and relaxations of candidate slabs, 3 runs (at most 112 atoms): from 32 s (1 face) to 3.5 min (12 faces) on 16 vCPUs (AMD EPYC), summing to 4.7 min.", "r²SCAN relaxation in a fixed cell, 5 runs (cell with vacuum): from 42 s (15 atoms, 64 k-points, 5 steps) to 3.8 min (40 atoms, 24 k-points, 5 steps) on 16 vCPUs (Intel Xeon), summing to 10 min.", "r²SCAN single point, 7 runs: from 25 s (15 atoms, 144 k-points, cell with vacuum) to 3.8 min (40 atoms, 48 k-points, cell with vacuum) on 16 vCPUs (Intel Xeon), summing to 12 min.", "r²SCAN single point, 3 runs (5 atoms): from 98 s (1,584 k-points) to 2.6 min (1,472 k-points) on 4 vCPUs (Intel Xeon), summing to 6.5 min.", "Together these used 7.5 vCPU-hours.", "These runs were for 5 cuts of its faces together."]}}